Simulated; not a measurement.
{"formula": "Bi2Sn3S6", "space_group": "C2/m", "property": "band gap", "method": {"name": "HSE06, without phonons or spin–orbit coupling, but for the values that name the coupling", "program": "dft", "known_error": "In our tests on 56 compounds of Tl, Pb or Bi, HSE06 without spin–orbit coupling missed the measured gap by 0.5 eV on average, and was usually too wide."}, "notes": ["The change that spin–orbit coupling makes to the gap is from HSE06 made self-consistent with it.", "In our tests on 16 gaps under 4 eV, HSE06 with the coupling was 0.2 eV narrower than measured on average, and it can be 1 eV narrower in an ionic crystal.", "Coordinates of k are in the reciprocal axes of the conventional cell.", "The remaining notes are on the crystal's structure and ground state.", "The ground state's two gaps alone don't show whether spin–orbit coupling has inverted the bands."], "caution": "Some of these results are doubtful; see the notes after them.", "structure": {"cell": {"a": 13.348, "b": 4.039, "c": 20.783, "beta": 91.71}, "sites": [["Bi", "4i", 0.0964, 0, 0.132], ["Bi", "4i", 0.3565, 0, 0.4507], ["Sn", "4i", 0.0732, 0, 0.3689], ["Sn", "4i", 0.1894, 0, 0.7622], ["Sn", "4i", 0.3648, 0, 0.0487], ["S", "2a", 0, 0, 0], ["S", "2c", 0, 0, 0.5], ["S", "4i", 0.1753, 0, 0.2512], ["S", "4i", 0.252, 0, 0.8892], ["S", "4i", 0.271, 0, 0.5854], ["S", "4i", 0.4451, 0, 0.337], ["S", "4i", 0.4633, 0, 0.1592]], "relaxed_in": "r²SCAN+rVV10", "starting_structure": "a guess, made by putting other elements into another crystal's structure, and relaxing or resizing it with learned potentials"}, "values": {"band_gap_eV": 0.47, "gap_type": "direct", "valence_top_at": "zone-boundary point k = (1, 0, 0)", "conduction_bottom_at": "zone-boundary point k = (1, 0, 0)", "least_direct_gap_eV": 0.47, "band_gap_with_spin_orbit_eV": 0.0}, "ground_state": {"method": "r²SCAN+rVV10", "program": "dft", "energy_above_hull_meV_per_atom": 43, "band_gap_eV": 0.23, "band_gap_with_spin_orbit_eV": 0.06, "magnetic_order": "none"}, "notes_on_the_results": {"notes": ["With the coupling, any gap is under 0.05 eV."]}, "run_times": {"this_property": ["HSE06 single point with band energies, 2 runs (22 atoms, 20 k-points): 76 s (bands at 5 k-points) and 79 s (bands at 4 k-points) on 32 vCPUs (AMD EPYC).", "HSE06 single point with band energies, 2 runs (22 atoms, 15 k-points): 46 s (bands at 6 k-points) and 52 s (bands at 5 k-points) on 16 vCPUs (AMD EPYC).", "HSE06+SOC single point with band energies (22 atoms, 20 k-points, bands at 1 k-point): 1.7 h on 16 vCPUs (AMD EPYC).", "Together these used 30 vCPU-hours."]}}